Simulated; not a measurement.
{"formula": "LaSc3(BO3)4", "space_group": "C2/c", "property": "relaxed structure and formation energy", "method": {"name": "r²SCAN", "program": "dft", "known_error": "On oxides and halides in our tests, it missed measured formation enthalpies by 0.07 eV per atom and volumes by 1% on average. Its competing phases and elements may have used any of our builds. Put on one zero, their energies agreed within 0.13 meV per atom in nine of ten, but about one magnetic run in fifty ended in another state."}, "notes": ["A learned potential took the relaxation's first steps, and DFT finished it. No distortion of lower symmetry was looked for, except any that an order of spins or orbitals brings, so the crystal may be unstable against one.", "The hull is built from a list of measured and predicted phases of these elements, in the same method. Most of those were relaxed by a learned potential and then loosely by DFT, which in a few left the potential's cell as it was.", "In our tests the cohesive energies of 22 transition metals missed by 0.4 eV per atom on average, and a compound carries its elements' errors in proportion.", "A label such as Sc1 counts that element's sites, in the structure's order.", "The gap in r²SCAN is typically 20 to 30% too narrow, by our tests."], "values": {"formation_energy_eV_per_atom": -3.296, "energy_above_hull_meV_per_atom": 0, "cohesive_energy_eV_per_atom": 7.04, "band_gap_eV": 4.99, "gap_is_direct": false, "least_direct_gap_eV": 5.02, "density_g_per_cm3": 3.8, "volume_Å3_per_atom": 11.12, "magnetic_order": "none", "dimensions_of_bonding": 3, "is_polar": false, "nearest_neighbours_Å": {"B–O": 1.37, "Sc–O": 2.04, "La–O": 2.46}, "neighbours": {"La": "6 O (2 at 2.46, 2 at 2.49 and 2 at 2.50 Å) [distorted LaO₆ trigonal prism; 4 more O at 3.14 to 3.15 Å]", "Sc1 and Sc2": "6 O at 2.04 to 2.14 Å [ScO₆ octahedron, angles 78 to 101°]", "B1 and B2": "3 O at 1.37 to 1.38 Å", "O1, O2 and O5": "1 B at 1.37 to 1.38 Å, 1 Sc at 2.04 to 2.08 Å (B–O–Sc 130 to 137°) and 1 La at 2.46 to 2.50 Å", "O3, O4 and O6": "1 B at 1.38 Å and 2 Sc at 2.11 to 2.14 Å"}, "shortest_distances_of_other_pairs_Å": {"Sc–Sc": 3.31, "La–Sc": 3.88}, "lowest_mixture_of_other_formulas": [{"formula": "ScBO3", "space_group": "R-3c", "share_of_atoms": 0.75, "formation_energy_eV_per_atom": -3.273, "structure_is_from": "the Materials Project"}, {"formula": "LaBO3", "space_group": "Pnma", "share_of_atoms": 0.25, "formation_energy_eV_per_atom": -3.343, "structure_is_from": "the Materials Project"}], "energy_above_that_mixture_meV_per_atom": -6}, "measured": ["Measured at an unlisted temperature: a = 7.727 Å, b = 9.840 Å, c = 12.046 Å and β = 105.42° (Zhurnal Neorganicheskoi Khimii 41, 1605, 1996; COD 1511756). The relaxed volume is 0.8% larger. In the measured cell, the relaxed fractional coordinates put every atom within 0.02 Å of its measured place.", "Measured: density 3.8 g/cm³ (monoclinic, single crystal, undoped).", "Measured: volume 11.04 Å³/atom (diffraction)."], "structure": {"cell": {"a": 7.732, "b": 9.886, "c": 12.071, "beta": 105.33}, "sites": [["La", "4e", 0, 0.0372, 0.25], ["Sc", "4e", 0, 0.575, 0.25], ["Sc", "8f", 0.0487, 0.2509, 0.5258], ["B", "8f", 0.2014, 0.3056, 0.2258], ["B", "8f", 0.246, 0.025, 0.0002], ["O", "8f", 0.0684, 0.24, 0.1468], ["O", "8f", 0.0994, 0.0922, 0.9334], ["O", "8f", 0.11, 0.4062, 0.9313], ["O", "8f", 0.1634, 0.2716, 0.7061], ["O", "8f", 0.2025, 0.4428, 0.2417], ["O", "8f", 0.245, 0.1145, 0.4934]], "relaxed_in": "r²SCAN", "before_relaxation": {"source": "a measured one from the Crystallography Open Database", "space_group": "C2/c", "cell": {"a": 7.727, "b": 9.84, "c": 12.046, "beta": 105.42}, "sites": [["La", "4e", 0, 0.0355, 0.25], ["Sc", "4e", 0, 0.5747, 0.25], ["Sc", "8f", 0.0483, 0.2508, 0.5254], ["B", "8f", 0.2014, 0.3057, 0.2258], ["B", "8f", 0.2467, 0.0247, 0.0004], ["O", "8f", 0.0685, 0.2388, 0.1477], ["O", "8f", 0.0997, 0.0921, 0.9343], ["O", "8f", 0.1092, 0.4064, 0.9314], ["O", "8f", 0.1616, 0.2709, 0.7057], ["O", "8f", 0.2029, 0.4433, 0.2411], ["O", "8f", 0.2456, 0.1149, 0.4934]]}}, "notes_on_the_results": {"notes": ["Through its 6 O, La shares corners with 6 Sc and 6 B. Through its 6 O, each Sc shares edges with 2 Sc, and corners with 2 La and 6 B. Through its 3 O, B1 shares corners with 2 La and 4 Sc. Through its 3 O, B2 shares corners with 1 La and 5 Sc.", "The formation energy is relative to double hcp La, hcp Sc (ferromagnetic in r²SCAN, unlike the real metal; the moments lower that metal by about 40 meV per Sc atom), α-rhombohedral B and O₂ molecules.", "Another structure of this formula, one from the Materials Project in space group R32, is level with the crystal, and has nearly the same volume.", "The relaxed crystal is itself among the listed phases, one from the Materials Project, and the Materials Project or the COD lists a sample in its space group.", "No moments survive from a start with parallel spins.", "The band gap is indirect, from Γ to a point near k = (0.1, 0.67, −0.24). The least direct gap lies at Γ. Here k is in the reciprocal axes of the conventional cell."]}, "run_times": {"relaxation_and_ground_state": ["The learned potential PET-MAD, first guess at the structure, which DFT may not use (40 atoms): 13 s on 4 vCPUs (Intel Xeon).", "r²SCAN single point, 2 runs (40 atoms): 13 s (24 k-points, spin-polarised) and 18 s (96 k-points) on 16 vCPUs (AMD EPYC).", "r²SCAN relaxation (40 atoms, 24 k-points, 5 steps): 12 s on 16 vCPUs (AMD EPYC).", "r²SCAN single point with band energies, 2 runs (40 atoms, 24 k-points): 13 s (bands at 20 k-points) and 25 s (bands at 79 k-points) on 16 vCPUs (AMD EPYC).", "Together these used 22 vCPU-minutes."]}}